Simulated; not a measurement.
{"formula": "Mn3Pd2Au3", "space_group": "P-62m", "property": "orbital make-up of the electronic states", "method": {"name": "r²SCAN, with Löwdin's projections of the states", "program": "our DFT code", "known_error": "In our tests on 61 crystals, our DFT code and VASP agreed within 0.05 eV on a centre and 1 point on a share nine times in ten, but another choice of orbitals often changes a share by 10 to 60% of itself, and typically moves a centre by 0.1 eV, or by 0.3 for an early metal's d and 0.7 for a metal's p."}, "notes": ["Our DFT code projects the states on free atoms' orbitals, made orthogonal by Löwdin's method, and our own script averages over energy, so counts and shares are approximate.", "A shell's centre is the mean energy of the middle 80% of its filled states, over all its element's atoms, and its marks are the means around their 10% and 90% points. Its count includes its share of the bonds, so a formally empty shell has one too.", "Energies are from the Fermi level, and states are counted down to −12 eV. A shell may have gaps between its marks, so its centre is a mean and needn't be a level. Weight in a distant band can pull a mark far out, and the centre too.", "Densities of states are of both spins, and are converged to about 5%, except beside narrow peaks and in dips. Those at the Fermi level are averaged over about 0.1 eV, so beside a steep edge they take in its tail.", "These states are calculated without spin–orbit coupling, which would split Au 5d.", "The remaining notes are on the crystal's structure and ground state.", "r²SCAN can give a metal moments that are too large, or that the real one lacks, and can choose the wrong order.", "r²SCAN's large moments on Mn made several metals' volumes over 5% too large in our tests."], "caution": "Some of these results are doubtful; see the notes after them.", "structure": {"cell": {"a": 7.243, "c": 2.841}, "sites": [["Mn", "3f", 0.3915, 0, 0], ["Pd", "2d", "1/3", "2/3", 0.5], ["Au", "3g", 0.7633, 0, 0.5]], "relaxed_in": "r²SCAN", "starting_structure": "a calculated one from the Alexandria database"}, "values": {"filled_shells": {"Mn 3d": {"electrons_per_atom": 5.4, "centre_eV": -3.5, "lower_mark_eV": -5.4, "upper_mark_eV": -1.8}, "Pd 4d": {"electrons_per_atom": 9.4, "centre_eV": -3.39, "lower_mark_eV": -5.5, "upper_mark_eV": -1.8}, "Au 5d": {"electrons_per_atom": 9.7, "centre_eV": -4.73, "lower_mark_eV": -6.2, "upper_mark_eV": -2.7}}, "states_at_the_fermi_level_per_eV_per_atom": 0.28, "mean_states_per_eV_per_atom_in_ranges_from_the_fermi_level": {"−1.5 to 0 eV": 0.35, "−0.3 to 0 eV": 0.32, "0 to 0.3 eV": 0.27, "0 to 1.5 eV": 0.55}, "shares_at_the_fermi_level_percent": {"Mn 3d": 28, "Au 5d": 8, "Pd 4d": 8, "the rest": 57}, "states_at_the_fermi_level_per_eV_per_atom_of_its_element": {"Mn 3d": 0.21, "Pd 4d": 0.085, "Au 5d": 0.063}}, "ground_state": {"method": "r²SCAN", "program": "our DFT code", "energy_above_hull_meV_per_atom": 60, "magnetic_order": "antiferromagnetic"}, "notes_on_the_results": {"notes": ["Within 1.5 eV of the Fermi level the density of states, per eV and atom and averaged over about 0.1 eV, is highest (1.06) at the upper end of that range. Within 1.5 eV of the Fermi level it is lowest (0.27) at +0.25 eV.", "The rest of the states lies in shells that aren't named, such as most elements' outer s, or in no orbital, as between the atoms. At the Fermi level it is so large that the named shells are a poor description. Most metals' empty p shells aren't projected on, so their neighbours' counts and shares take in part of that weight.", "The remaining notes are on the crystal's structure and ground state.", "In its magnetic order, a distortion strains the crystal by up to 0.6% and shifts atoms by up to 0.05 Å, which is averaged out in the structure that is given."]}, "run_times": {"this_property": ["Our DFT code, r²SCAN single point with density of states (16 atoms, 294 k-points, 1,859-point k-mesh for the density of states, spin-polarised): 6.6 min on 16 vCPUs (AMD EPYC)."]}}